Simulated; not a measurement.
{"formula": "VRu2Ir", "space_group": "Ama2", "property": "Mössbauer parameters", "of": {"nucleus": "99Ru"}, "method": {"name": "r²SCAN", "program": "dft", "known_error": "In our tests its isomer shifts missed 11 measured ones by 0.06 mm/s on average, of a range of 1.9."}, "notes": ["The parameters are for atoms at rest. Velocities are for the γ ray of 89.4 keV. The coupling is eQVzz, for the excited level's tabulated quadrupole moment Q of +231 mb (Stone, IAEA, INDC(NDS)-0833, 2021). A site's number counts its element's sites in the structure's order.", "The hyperfine field rests on the calculated magnetic order, leaves out its orbital and dipolar parts, which can be as large, and isn't given as a value. In our tests on two oxides, with parallel spins, it was 0.9 and 2.9 times the measured one.", "The isomer shift is against Ru metal, from the density at the nucleus by a straight line that is fitted to the measured shifts of 11 sites. Four of those are complex ions, which we calculated in salts of our own choice. We haven't compared this nucleus's calculated couplings with measured ones.", "Spin–orbit coupling is left out, which can move the gradients at and beside Ir. In our tests it moved some heavy elements' by next to nothing, and Bi's in Bi₂Se₃ by over half.", "The gradients are those of the magnetic state, whose order, uneven filling of the orbitals or slight distortion can give a site a gradient or an asymmetry that the structure's symmetry forbids.", "Where the asymmetry is near 1, the signs and Vzz's axis say little.", "The remaining notes are on the crystal's structure and ground state.", "r²SCAN can give a metal moments that are too large, or that the real one lacks, and can choose the wrong order."], "values": {"sites": {"Ru1": {"isomer_shift_mm_per_s": 0.01, "quadrupole_coupling_mm_per_s": 0.07, "Vzz_1e21_V_per_m2": 0.93, "asymmetry": 0.78, "Vzz_axis": "towards a neighbouring Ru", "contact_hyperfine_field_T": null}, "Ru2": {"isomer_shift_mm_per_s": 0.02, "quadrupole_coupling_mm_per_s": -0.08, "Vzz_1e21_V_per_m2": -1.06, "asymmetry": 0.85, "Vzz_axis": "along c (towards a neighbouring Ir)", "contact_hyperfine_field_T": null}}, "mean_isomer_shift_mm_per_s": 0.02}, "structure": {"cell": {"a": 4.262, "b": 9.391, "c": 5.423}, "sites": [["V", "4b", 0.25, 0.1679, 0], ["Ru", "4b", 0.25, 0.169, 0.4985], ["Ru", "4b", 0.25, 0.4139, 0.7467], ["Ir", "4b", 0.25, 0.4145, 0.2511]], "relaxed_in": "r²SCAN", "starting_structure": "a calculated one from the Open Quantum Materials Database"}, "ground_state": {"method": "r²SCAN", "program": "dft", "energy_above_hull_meV_per_atom": 26, "magnetic_order": "ferromagnetic"}, "notes_on_the_results": {"notes": ["At Ru1 the calculation gives a contact hyperfine field of +4.0 T, counted as positive along the crystal's net spin moment.", "At Ru2 the calculation gives a contact hyperfine field of +3.8 T, counted as positive along the crystal's net spin moment.", "By Löwdin's projections, Ru1's d orbitals hold 7.28 electrons, and dxy + dx²−y² − (dxz + dyz)/2 − dz² is −0.01, with z along the axis of Vzz; Ru2's d orbitals hold 7.28 electrons, and dxy + dx²−y² − (dxz + dyz)/2 − dz² is +0.02, with z along the axis of Vzz. These counts move charge from anions to cations, so they compare only between sites with like neighbours, and to about 0.03 electron. A positive imbalance makes Vzz more positive, but uneven p orbitals, which aren't counted, often outweigh it.", "The remaining notes are on the crystal's structure and ground state.", "Another structure of this formula, one from OQMD in space group P1, lies 20 meV per atom below the crystal."]}, "run_times": {"this_property": ["r²SCAN single point with electric field gradients, 2 runs (8 atoms, spin-polarised): 86 s (1,872 k-points) and 1.9 min (3,510 k-points) on 16 vCPUs (AMD EPYC).", "r²SCAN single point (8 atoms, 864 k-points, spin-polarised): 54 s on 16 vCPUs (AMD EPYC).", "Together these used 67 vCPU-minutes."]}}